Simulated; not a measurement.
{"title": "Electromigration: the electrons' wind on dissolved Ga as it jumps into a vacancy of Cu", "method": "Plane-wave PAW DFT, at 570 eV with a Fermi–Dirac smearing of 0.1 eV and no spin–orbit coupling, in a cell of 64 sites at the cold lattice. r²SCAN relaxed this named jump's ends, from shaken starts, and its path, by a nudged elastic band of five images, and searched its start and top for lower electronic states. Other routes through the crystal weren't searched here. On a spline through that band, and with no further relaxation, 9 images (half of them by symmetry) gave self-consistent Hamiltonians on 5×5×5 k-points, which the program projected on s, p and d orbitals on 2×2×2. The highest energy is that of a parabola through the top three. The wind is from our own script, and not from that program. It sets each Hamiltonian into the infinite crystal, solves for the scattered waves at the Fermi level (broadened by 0.06 eV) to all orders, fills them as a current would with one relaxation time for all, and sums their work on the atom and its yielding neighbours. Between images it interpolates the Hamiltonians by a cubic, and takes more points of that wherever the force peaks. PBEsol, RPBE and LAK take the same path, scaled to each one's own volume of the crystal, and start from the same spin state. This is a jump in the bulk, whereas atoms in a thin line mostly move along its boundaries and faces. LAK's energies aren't given.", "our tests": "From cells of 64 sites to ones of 108 or 125, r²SCAN's K changed by 1 to 11% for the own atoms of Al, Cu and Mo, by 9 µΩ·cm (over half of a value near zero) for Rh's, and by 40% for Ni in NiAl. From about 100 sites to twice as many, it changed by 7% for that jump and by 4% for one of Al in CuAl2. Twice as many images changed it by 2% or less for Mn in Cu and Nb in Al3Nb, by 3 and 12 µΩ·cm (17% and nearly all, of values near zero) for Ir in IrAl and Rh in RhSi, and by 6 to 48% for Co in Cu, Rh, Ir, W and Co2Si, whose electronic state seems to switch on the way. A band of 11 images changed it by at most 5% in five crooked jumps, and twice the broadening raised Mo's by 11%. On unrelaxed jumps in PBEsol, a rough second route through the program's own linear response gave the force at the top within about 15% in Cu and Al and 35% in Mo. The single relaxation time is untested, and matters most where electrons and holes nearly cancel.", "lab check": "This method missed its lab check. Against 14 firmly measured effective charges times resistivities, nearly all in noble or simple metals, the main method had the wrong sign in 1 (sodium, whose cold cell distorted), and erred by a factor of 1.7 on average, with a wrong sign counted as tenfold. Against 14 less certain ones it had the wrong sign in 4, and the factor was 3.3. In transition metals its sign was wrong in 3 of 4. Most measurements include the direct force, and laboratories differ severalfold. We found none for Ru, Mo, Rh, Ir, W or a compound.", "host": {"formula": "Cu", "structure": "fcc", "space group": "Fm-3m (225)", "a, b and c in r²SCAN, Å": [3.576, 3.576, 3.576]}, "jump": {"sites": "from the Cu site to another", "length, Å": 2.53, "in units of a, b and c": [0.0, 0.5, 0.5]}, "result": {"about": "K is the current's work over the whole jump, divided by the jump's length, the charge e and the current density. It's negative where the atom is pushed along the electrons' flow, towards the anode, and K over the metal's resistivity is the wind's part of this jump's effective charge Z*. The field's direct force isn't in it. An element's measured Z* combines all the jumps that carry it through the crystal, and a solute's also has the flow of vacancies around it.", "the wind's coefficient K, in µΩ·cm, for a current along the jump": {"r²SCAN": -166, "PBEsol": -151, "RPBE": -181, "LAK": -198}, "K with the Fermi level 0.05 eV lower and higher, in r²SCAN": [-165, -167], "direction": "As calculated, with the current along the jump, the wind pushes it along the electrons' flow in each method, and their range is 27% of their mean.", "the size of its mean force at 10 MA/cm², in r²SCAN, eV/µm": 0.17, "the highest energy over the start, with no current, eV": {"r²SCAN": 0.56, "PBEsol": 0.53, "RPBE": 0.44}, "rates": {"about": "The common logarithm of (kT/h) exp(−E/kT), per second, for this jump once the vacancy is there, with the highest energy as E. The prefactor is assumed, so it may be a power of ten or two off. In our tests, larger cells changed such barriers by up to 7%, or by up to about 2.5 powers of ten at 105 °C.", "105 °C": {"r²SCAN": 5.4, "PBEsol": 5.8, "RPBE": 7.0}, "400 °C": {"r²SCAN": 9.0, "PBEsol": 9.2, "RPBE": 9.9}}}, "along the path, in r²SCAN": {"the atom's progress along the jump at each image, Å": [0.08, 0.33, 0.62, 0.94, 1.26, 1.59, 1.91, 2.2, 2.45], "energy at each image, eV": [0.0, 0.08, 0.28, 0.48, 0.56, 0.48, 0.28, 0.08, 0.0], "K in each stretch between images, µΩ·cm": [-137, -161, -189, -209, -208, -189, -161, -137], "its nearest atoms in r²SCAN, Å": {"at the start": ["3 Cu at 2.50", "1 Cu at 2.51", "1 Cu at 2.53", "1 Cu at 2.54", "4 Cu at 2.58", "1 Cu at 2.61"], "at the top": ["4 Cu at 2.34", "4 Cu at 2.74"]}, "the whole defect's resistivity, µΩ·cm per at.%": {"by our script, with Ziman's formula, along the jump": {"at the start": 3.09, "at the middle image": 4.48}, "at the start, as a mean over directions": {"by that formula": 2.57, "by the program's own solver, in r²SCAN": 2.45}}}, "series": ["The electrons' wind on dissolved Ga in conductors for wiring", "The electrons' wind on atoms that jump 2.53 Å into a vacancy of Cu"], "structures, in r²SCAN": {"crystal": {"primitive vectors, Å": [[0.0, 1.7879, 1.7879], [1.7879, 0.0, 1.7879], [1.7879, 1.7879, 0.0]], "atoms, Å": ["Cu 0 0 0"], "supercell, in primitive vectors": [[4, 0, 0], [0, 4, 0], [0, 0, 4]]}, "the jump's two sites, Å": [[0.0, 0.0, 0.0], [0.0, 1.7879, 1.7879]], "the atom and its nearest at the start, from its first site": ["Ga 0.001 0.054 0.054", "Cu 1.792 1.802 0.018", "Cu 1.792 0.016 1.802", "Cu -1.793 0.016 1.802", "Cu -1.793 1.801 0.017", "Cu 0 1.8 -1.783", "Cu 0 -1.783 1.801", "Cu -1.797 0.004 -1.793", "Cu 1.798 0.003 -1.794", "Cu -1.798 -1.794 0.002", "Cu 1.798 -1.795 0.002", "Cu 0 -1.791 -1.792", "Cu -0.001 3.562 0.021", "Cu 0 0.02 3.564", "Cu 3.587 0.003 0.004", "Cu -3.587 0.003 0.003", "Cu 0 -3.579 0.002", "Cu 0 0.004 -3.581"], "the atom and its nearest at the top, from its first site": ["Ga 0 0.894 0.894", "Cu 1.949 -0.026 1.814", "Cu 1.949 1.815 -0.026", "Cu -1.948 -0.027 1.814", "Cu -1.949 1.814 -0.026", "Cu 0 -1.711 1.754", "Cu 0 3.499 0.034", "Cu 0 1.754 -1.712", "Cu 0 0.034 3.5", "Cu -1.781 -1.756 0.002", "Cu 1.782 3.544 1.786", "Cu 1.781 0.004 -1.757", "Cu -1.782 0.004 -1.757", "Cu 1.782 1.784 3.545", "Cu -1.781 1.784 3.545", "Cu -1.782 3.545 1.785", "Cu 1.782 -1.757 0.003", "Cu 0 3.546 3.546", "Cu 0 -1.758 -1.758"]}, "run_times": ["r²SCAN relaxation of the perfect crystal (1 atoms): 4 s on 8 vCPUs (AMD EPYC).", "r²SCAN relaxations and nudged elastic band in the DFT code (63 atoms): 2,343 s on 16 vCPUs (AMD EPYC).", "r²SCAN single points along a jump, with their models in local orbitals, in the DFT code (63 atoms): 828 s on 16 vCPUs (Intel Xeon 6975P-C).", "PBEsol stresses of the perfect crystal, for its volume, in the DFT code (1 atoms): 5 s on 8 vCPUs (AMD EPYC).", "PBEsol single points along a jump, with their models in local orbitals, in the DFT code (63 atoms): 537 s on 16 vCPUs (AMD EPYC).", "RPBE stresses of the perfect crystal, for its volume, in the DFT code (1 atoms): 6 s on 8 vCPUs (AMD EPYC).", "RPBE single points along a jump, with their models in local orbitals, in the DFT code (63 atoms): 610 s on 16 vCPUs (Intel Xeon).", "LAK stresses of the perfect crystal, for its volume, in the DFT code (1 atoms): 6 s on 8 vCPUs (AMD EPYC).", "LAK single points along a jump, with their models in local orbitals, in the DFT code (63 atoms): 666 s on 16 vCPUs (Intel Xeon 6975P-C).", "r²SCAN residual resistivity in the DFT code (63 atoms): 135 s on 16 vCPUs (AMD EPYC)."]}